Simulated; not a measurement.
{"property": "core-level binding energies and their shifts (XPS)", "surface": "bare Pt(111)", "species": "InMe3 (trimethylindium), after a reaction on the surface. It is split into CH3In (bonded to the surface's Pt) and 2 × CH3 (bonded to the surface's Pt). Within the adsorbate 2 In–C bonds opened.", "structure_from": "r²SCAN+rVV10 in our DFT code relaxed it, after a search with a learned potential. That search was for the whole adsorbate and met this product on the way, so other products may lie lower, and the barrier to it wasn't calculated. In that functional it lies at -4.36 eV from the clean slab and the free adsorbate.", "series": ["Core levels of the products of the adsorption of the compounds MMe3 on bare Pt(111), changing the central atom M", "Core levels of the products of the adsorption of InMe3 on the close-packed faces of bare metals, changing the metal"], "slab": "The slab was cut from the bulk crystal, with 4 atomic layers. The lowest 2 are held at the bulk's places. Here its cell has 64 Pt, In, 3 C and 9 H in all, on 1.07 nm², which makes 0.94 of the added species per nm².", "definition": "A binding energy is the energy that takes one electron out of that atom's core shell, with the other electrons relaxed and the nuclei held, as in the main line of an X-ray photoelectron spectrum (XPS). It counts from the Fermi level. For a shift from a gas, the clean face's work function is added. A shift is this line less the other, so that a positive one is a higher binding energy. Its initial-state part is the change in the depth of the shell's Kohn–Sham level without a hole, and its final-state part is the rest, which is negative where the hole is better screened. Satellites, multiplets and vibrations are left out.", "method": "Plane-wave PAW DFT in VASP 6.6.1, in r²SCAN, RPBE and PBEsol, all on that one structure, with a cutoff of 450 eV, real-space projectors, Gaussian smearing of 0.15 eV, a Γ-centred 3×3 mesh, and the Coulomb kernel cut off across the vacuum. The PAW files are Pt, In_d, C and H. Each energy is the difference of two self-consistent total energies, with and without the hole (ΔSCF). The hole is spherical and has no spin, and the rest of the core is frozen. The runs have no spin. The electron goes to the Fermi level. Our own classical correction, for a charge and its mirror image with the calculated dipole, takes out the repulsion of the hole's periodic images. Charges are Bader's, from critic2, and count the hole's own. They're only a rough guide to a shift, since a hole makes its atom's basin swell, and the border between two atoms of one element moves easily. So a species' gain of Bader electrons overstates what the hole draws from the slab, most of all where its atom is bonded to the surface. A bond here is a distance within about 0.4 Å of the sum of two covalent radii.", "scale": "The calculation gives only differences, so each functional is made to match one measured line of each element, which no shift depends on: In 3d5/2 at 443.9 eV from the Fermi level in indium (as given by the X-Ray Data Booklet); C 1s at 290.84 eV in CH4 gas (as given by Wang and Chong, 2025); Pt 4f7/2 at 71.07 eV from the Fermi level in platinum (as given by NIST Technical Note 1289).", "known_errors": "Our lab check was on faces of metals, clean and with atoms or small molecules. r²SCAN missed 19 measured shifts of the substrate's own top atoms by 0.07 eV on average, or 20% of their mean size (RPBE by 0.06 eV and PBEsol by 0.06 eV), and by 0.1 at most, and had the right sign in 15 of the 15 of 0.2 eV or more. It missed 34 binding energies by 0.20 eV on average, or 0.05% (RPBE by 0.26 eV and PBEsol by 0.27 eV), and by 0.7 at most. In a change of those from one species or surface to another it missed by 0.29 eV, or 23% of the changes' mean size. That met our own marks. It had no case like this one, with such a species on this sort of substrate, so these values' errors may be larger. The scale of In is set in a metallic crystal, and carries over to other materials less well. On such scales r²SCAN's binding energies of gases were off from measurements by -0.1 to +0.1 eV for Sn, -1.2 to -0.3 eV for Ti, -1.1 to -0.3 eV for Cr, +0.3 to +0.4 eV for Fe and +0.2 to +0.9 eV for Co (at most 0.3%), and no other element was tested. A distance between such a line and another element's has that error too, and shifts between like compounds should be surer. On the molecules by which we chose the PAW files, r²SCAN's shifts differed on average from those of all-electron PySCF, whose whole core relaxes, by 0.04 eV for In (2%; 3 molecules; 0.08 eV in the final-state part alone), 0.05 eV for C (1%; 10 molecules; 0.03 eV in the final-state part alone) and 0.03 eV for Pt (2%; 3 molecules; 0.05 eV in the final-state part alone). In tests on Al, Cu or Ru, a line moved by 0.02 eV on average and 0.07 at most with the holes twice as far apart, at the same coverage (6 holes, in PBEsol); by 0.01 eV on average and 0.02 at most with a finer k-mesh (6 holes, in PBEsol); by 0.04 eV on average and 0.14 at most with a cutoff of 600 eV and exact projectors (6 holes, in r²SCAN). At the top of a tall species the holes' distance moved one by 0.11 eV. No thicker slab of a metal was tested. No shift of a surface species from a free molecule was checked against measurements, and such a one also has the error of the face's vacuum level. The lines are for this coverage, and include the field of the species in the other cells. In three PBEsol tests outside metals, a quarter of the coverage moved a line by 0.14 to 0.37 eV, or 14 to 27% of the species' change to the vacuum level. A line also depends on its structure: bonds 0.02 Å shorter moved one molecule's Hf 4f by 0.22 eV.", "substrate": {"about": "Its own lines are of a hole in a supercell of 64 atoms of the bulk crystal, at the slab's calculated lattice. The scales' crystals have lattices of their own, so even a pure metal's line can differ a little from the one that sets its scale.", "binding_energy_eV": {"Pt 4f7/2": {"r²SCAN": 71.06, "RPBE": 71.06, "PBEsol": 71.06}}, "clean_face's_work_function_eV": {"r²SCAN": 5.79, "RPBE": 5.53, "PBEsol": 5.84}, "work_function_with_the_species_in_r²SCAN_eV": 4.66}, "lines": [{"line": "In 3d5/2", "atom": "In1", "which_is": "In in CH3In, bonded to C, and to 3 Pt of the surface", "atoms_like_it_with_itself": 1, "bond_lengths_ang": {"C": [2.14], "surface Pt": [2.63, 2.67, 2.68]}, "height_over_the_clean_face's_outermost_heavy_atom_ang": 2.1, "binding_energy_eV": {"r²SCAN": 443.87, "RPBE": 443.9, "PBEsol": 443.88}, "shifts": [{"from": "free InMe3's In bonded to 3 C", "eV": {"r²SCAN": -0.84, "RPBE": -0.96, "PBEsol": -0.79}, "initial-state_part_in_r²SCAN_eV": 2.1, "final-state_part_in_r²SCAN_eV": -2.94}], "in_r²SCAN": {"bader_charge_without_and_with_the_hole_e": [1.04, 1.16], "species'_gain_of_bader_electrons_with_the_hole": 0.9, "correction_for_the_hole's_images_already_included_eV": -0.01}}, {"line": "C 1s", "atom": "C2", "which_is": "C in CH3, bonded to 3 H, and to Pt of the surface", "atoms_like_it_with_itself": 2, "bond_lengths_ang": {"H": [1.09, 1.09, 1.09], "surface Pt": [2.05]}, "height_over_the_clean_face's_outermost_heavy_atom_ang": 2.3, "binding_energy_eV": {"r²SCAN": 283.02, "RPBE": 283.1, "PBEsol": 283.08}, "shifts": [{"from": "free InMe3's C bonded to 3 H and In", "eV": {"r²SCAN": -0.54, "RPBE": -0.69, "PBEsol": -0.56}, "initial-state_part_in_r²SCAN_eV": 2.01, "final-state_part_in_r²SCAN_eV": -2.55}], "in_r²SCAN": {"bader_charge_without_and_with_the_hole_e": [-0.11, -1.06], "species'_gain_of_bader_electrons_with_the_hole": 0.78, "range_of_the_like_atoms'_initial-state_shifts_from_this_one_eV": [0.0, 0.11], "correction_for_the_hole's_images_already_included_eV": -0.02}}, {"line": "C 1s", "atom": "C3", "which_is": "C in CH3In, bonded to 3 H and In", "atoms_like_it_with_itself": 1, "bond_lengths_ang": {"H": [1.09, 1.09, 1.09], "In": [2.14]}, "height_over_the_clean_face's_outermost_heavy_atom_ang": 4.3, "doubt": "The hole draws much of an electron from the slab, although it lies over 4 Å above the surface. That state may be weak in a spectrum, whose main line would then lie higher.", "binding_energy_eV": {"r²SCAN": 283.64, "RPBE": 283.73, "PBEsol": 283.71}, "shifts": [{"from": "free InMe3's C bonded to 3 H and In", "eV": {"r²SCAN": 0.08, "RPBE": -0.07, "PBEsol": 0.07}, "initial-state_part_in_r²SCAN_eV": 2.12, "final-state_part_in_r²SCAN_eV": -2.04}], "in_r²SCAN": {"bader_charge_without_and_with_the_hole_e": [-0.36, -1.19], "species'_gain_of_bader_electrons_with_the_hole": 0.82, "correction_for_the_hole's_images_already_included_eV": -0.16}}, {"line": "Pt 4f7/2", "atom": "Pt4", "which_is": "surface Pt bonded to 9 Pt, and to C of the species", "atoms_like_it_with_itself": 2, "bond_lengths_ang": {"Pt": "2.76 to 2.93", "species C": [2.06]}, "height_over_the_clean_face's_outermost_heavy_atom_ang": 0.2, "binding_energy_eV": {"r²SCAN": 71.54, "RPBE": 71.45, "PBEsol": 71.41}, "shifts": [{"from": "the substrate's own line", "eV": {"r²SCAN": 0.48, "RPBE": 0.39, "PBEsol": 0.35}, "initial-state_part_in_r²SCAN_eV": 0.02, "final-state_part_in_r²SCAN_eV": 0.46}], "in_r²SCAN": {"bader_charge_without_and_with_the_hole_e": [0.07, 0.09], "correction_for_the_hole's_images_already_included_eV": 0.0}}, {"line": "Pt 4f7/2", "atom": "Pt5", "which_is": "surface Pt bonded to 9 Pt, and to In of the species", "atoms_like_it_with_itself": 3, "bond_lengths_ang": {"Pt": "2.74 to 2.86", "species In": [2.67]}, "height_over_the_clean_face's_outermost_heavy_atom_ang": 0.0, "binding_energy_eV": {"r²SCAN": 71.03, "RPBE": 70.98, "PBEsol": 70.97}, "shifts": [{"from": "the substrate's own line", "eV": {"r²SCAN": -0.04, "RPBE": -0.08, "PBEsol": -0.09}, "initial-state_part_in_r²SCAN_eV": -0.32, "final-state_part_in_r²SCAN_eV": 0.28}], "in_r²SCAN": {"bader_charge_without_and_with_the_hole_e": [-0.22, -0.13], "range_of_the_like_atoms'_initial-state_shifts_from_this_one_eV": [-0.02, 0.05], "correction_for_the_hole's_images_already_included_eV": 0.0}}], "agreement_of_the_functionals": {"shifts_whose_sign_they_agree_on": 3, "shifts_whose_sign_they_disagree_on": 0, "other_shifts_within_0.1_eV_of_zero_in_one_or_more": 2, "their_mean_span": "0.13 eV, or 34% of the shifts' mean size"}, "clean_face's_top_atoms'_binding_energies_in_r²SCAN_eV": ["Pt bonded to 9 Pt, 0.0 Å deep: 70.72", "Pt bonded to 12 Pt, 2.3 Å deep: 71.01"], "structure": {"about": "In Å, with z along the outward normal. The atoms with lines are numbered, and the rest of the species and the slab's nearest atoms follow.", "cell_ang": [[11.102, 0.0, 0.0], [-5.551, 9.615, 0.0], [0.0, 0.0, 22.0]], "atoms": ["In1 0.00 0.00 0.00", "C2 -1.34 -4.10 0.13", "C3 0.05 -0.13 2.13", "Pt4 2.87 -1.67 -1.91", "Pt5 1.48 0.78 -2.08", "H -2.08 -3.37 0.48", "H -1.62 -5.11 0.45", "H -0.34 -3.85 0.48", "C 3.01 -1.76 0.14", "H 2.12 -2.25 0.54", "H 3.90 -2.33 0.41", "H 3.10 -0.74 0.53", "H -0.58 0.66 2.55", "H -0.34 -1.10 2.43", "H 1.08 -0.01 2.47", "Pt -1.33 -4.06 -1.93", "Pt -1.38 0.78 -2.09", "Pt 0.06 -1.68 -2.09", "Pt 2.84 3.15 -2.14", "Pt 4.23 0.76 -2.13", "Pt 5.62 -1.65 -2.14", "Pt 4.22 -4.07 -2.14", "Pt 1.45 -4.06 -2.14", "Pt 0.06 3.17 -2.12", "Pt 2.83 1.55 -4.40", "Pt 1.46 -0.86 -4.35", "Pt 0.06 1.54 -4.39", "Pt 4.20 -0.86 -4.38", "Pt 2.83 -3.23 -4.38", "Pt 8.36 -1.65 -2.13", "Pt 5.61 3.15 -2.14", "Pt 1.44 5.56 -2.13"]}, "run_times": ["the ground state of a slab in VASP, in PBEsol and then RPBE and then r²SCAN (77 atoms): 2,028 s on 16 vCPUs (Intel Xeon).", "a core hole of a slab in VASP, in PBEsol and then RPBE and then r²SCAN, 5 runs (77 atoms): 1,745 to 2,768 s each on 16 vCPUs (AMD EPYC, Intel Xeon)."]}